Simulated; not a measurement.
{"stack": "amorphous SiO₂ on β-Ga₂O₃(010)", "model": "The clean cell has 280 atoms and is 12.2 × 11.6 Å in the plane. It repeats 12 Å of β-Ga₂O₃ and 13 Å of amorphous SiO₂, with no vacuum. The periodic stack has 12 Å of β-Ga₂O₃(010), at its own lattice, and 13 Å of amorphous SiO₂, with two abrupt interfaces and no hydrogen. The glass was melted and quenched between the crystal's faces, with springs to keep the crystal whole, on the learned potential NEP89, and then annealed on the learned potential PET-MAD, while a restraint kept the layers from polarising along the normal. This one was chosen from 10 that r²SCAN relaxed, by their energies, gaps, built-in fields and odd coordinations. r²SCAN aged it by keeping whichever of 350 local disturbances lowered it, and relaxed its atoms and its period. In r²SCAN the clean stack has filled states on the interfaces' O up to 0.9 eV over the crystal's valence edge, which can take a hole from a defect. It is one model of many possible local structures.", "method": "Plane-wave PAW DFT, with waves that fade out about a cutoff of 510 eV and end at 561, the one k-point (¼, ¼, ¼) and 0.01 eV of Gaussian smearing. The meta-GGA r²SCAN and the screened hybrid HSE06 each relaxed all the atoms, at a fixed lattice. A layer's band edges are calculated apart, in the same functional on a k-mesh, and lined up by the potential at its inner atoms. They are the bulk material's, and lack a thin layer's confinement, though a monolayer's are those of the lone sheet. A crystal's have r²SCAN's shift from spin–orbit coupling, which nothing else has, and a glass's lie in the tails of its bands. The edges of β-Ga₂O₃ are its own crystal's, with the stack's lattice, over the whole zone and with r²SCAN's shift from spin–orbit coupling. The edges of amorphous SiO₂ are the mean highest filled and lowest empty levels of 6 bulk cells of about 110 atoms, less any on an atom that lacks a bond. They lie in its bands' tails, lack spin–orbit coupling, and in HSE06 scatter by 0.03 and 0.02 eV. Learned potentials quenched those cells, which were picked from more for a low energy and a wide gap, and DFT relaxed them.", "known_errors": "Against 36 measured valence offsets at insulators, HSE06 was 0.73 eV off on average (36% of their size), mostly too low. That missed our marks, but beat predicting no change between like cases. Against 21 measured barriers for electrons, counted from either edge of the channel, HSE06 was 0.62 eV off on average (19% of their size). That missed our marks, but beat predicting no change between like cases. Laboratories differ by over 1 eV on several of these pairs, and many samples have an interlayer that these stacks lack. This stack's HSE06 barrier for holes from β-Ga₂O₃ into amorphous SiO₂, as a mean over its interfaces, is 0.86 eV (86%) under the median of 3 laboratories' measurements, which span 0.8 eV. So small an interface with a glass has a dipole of its own: over the unstrained models of SiO₂ on Si(001), HSE06's barrier for holes runs from 3.4 to 4.1 eV, a range of 18%. G₀W₀'s edges aren't shown to be better than the hybrids'. It has no vertex terms or vibrations, its gap of Si is 1.41 eV, or 26% over the 1.12 measured at room temperature, and a start from r²SCAN made seven crystals' gaps 6 to 15% narrower.", "band_offsets": [{"at": "interface 1, β-Ga₂O₃(010) under amorphous SiO₂", "from": "β-Ga₂O₃", "into": "amorphous SiO₂", "barrier for holes, eV": {"HSE06": 0.54, "HISS": 0.56, "TASK": 0.62, "r²SCAN": 0.54}, "barrier for electrons, eV": {"HSE06": 2.73, "HISS": 2.62, "TASK": 3.66, "r²SCAN": 2.8}}, {"at": "interface 2, β-Ga₂O₃(010) over amorphous SiO₂", "from": "β-Ga₂O₃", "into": "amorphous SiO₂", "barrier for holes, eV": {"HSE06": -0.27, "HISS": -0.28, "TASK": -0.22, "r²SCAN": -0.24}, "barrier for electrons, eV": {"HSE06": 3.55, "HISS": 3.46, "TASK": 4.5, "r²SCAN": 3.58}}], "layers": [{"material": "β-Ga₂O₃", "heights_angstrom": [0.0, 12.2], "bulk_gap_eV": {"HSE06": 4.19, "HISS": 5.35, "TASK": 4.22, "r²SCAN": 3.02}, "the edges' shifts by G₀W₀ from HSE06, in the bulk crystal, eV": {"valence": -1.09, "conduction": 0.18}, "HSE06's slope of an electron's energy along z, eV/nm, by a fit that is drawn towards zero where the sites scatter": 0.2}, {"material": "amorphous SiO₂", "heights_angstrom": [12.2, 24.9], "bulk_gap_eV": {"HSE06": 7.47, "HISS": 8.54, "TASK": 8.5, "r²SCAN": 6.36}, "HSE06's slope of an electron's energy along z, eV/nm, by a fit that is drawn towards zero where the sites scatter": 0.45}], "this_cell's_own_gap_at_its_k_point_eV": {"HSE06": 4.09, "HISS": 5.12, "TASK": 4.02, "r²SCAN": 2.91}, "structure_in_HSE06": {"lattice_angstrom": [[12.248, 0.0, 0.0], [-2.736, 11.292, 0.0], [0.0, 0.0, 24.927]], "symbols": ["Ga", "Ga", "Ga", "Ga", "Ga", "Ga", "Ga", "Ga", "Ga", "Ga", "Ga", "Ga", "Ga", "Ga", "Ga", "Ga", "Ga", "Ga", "Ga", "Ga", "Ga", "Ga", "Ga", "Ga", "Ga", "Ga", "Ga", "Ga", "Ga", "Ga", "Ga", "Ga", "Ga", "Ga", "Ga", "Ga", "Ga", "Ga", "Ga", "Ga", "Ga", "Ga", "Ga", "Ga", "Ga", "Ga", "Ga", "Ga", "Ga", "Ga", "Ga", "Ga", "Ga", "Ga", "Ga", "Ga", "Ga", "Ga", "Ga", "Ga", "Ga", "Ga", "Ga", "Ga", "O", "O", "O", "O", "O", "O", "O", "O", "O", "O", "O", "O", "O", "O", "O", "O", "O", "O", "O", "O", "O", "O", "O", "O", "O", "O", "O", "O", "O", "O", "O", "O", "O", "O", "O", "O", "O", "O", "O", "O", "O", "O", "O", "O", "O", "O", "O", "O", "O", "O", "O", "O", "O", "O", "O", "O", "O", "O", "O", "O", "O", "O", "O", "O", "O", "O", "O", "O", "O", "O", "O", "O", "O", "O", "O", "O", "O", "O", "O", "O", "O", "O", "O", "O", "O", "O", "O", "O", "O", "O", "O", "O", "O", "O", "O", "O", "Si", "Si", "Si", "Si", "Si", "Si", "Si", "Si", "Si", "Si", "Si", "Si", "Si", "Si", "Si", "Si", "Si", "Si", "Si", "Si", "Si", "Si", "Si", "Si", "Si", "Si", "Si", "Si", "Si", "Si", "Si", "Si", "Si", "Si", "Si", "Si", "Si", "Si", "Si", "Si", "O", "O", "O", "O", "O", "O", "O", "O", "O", "O", "O", "O", "O", "O", "O", "O", "O", "O", "O", "O", "O", "O", "O", "O", "O", "O", "O", "O", "O", "O", "O", "O", "O", "O", "O", "O", "O", "O", "O", "O", "O", "O", "O", "O", "O", "O", "O", "O", "O", "O", "O", "O", "O", "O", "O", "O", "O", "O", "O", "O", "O", "O", "O", "O", "O", "O", "O", "O", "O", "O", "O", "O", "O", "O", "O", "O", "O", "O", "O", "O"], "positions_angstrom": [[10.2, 0.97, 24.46], [4.11, 0.91, 0.68], [9.77, 6.75, 0.49], [6.73, 5.1, 0.53], [0.22, 4.55, 0.57], [2.89, 6.42, 1.22], [5.58, 10.4, 0.99], [-2.16, 11.24, 1.02], [4.46, 3.84, 2.31], [1.89, 1.78, 2.48], [2.92, 9.56, 2.23], [0.41, 7.46, 2.22], [7.1, 1.55, 2.41], [9.75, 3.42, 2.39], [5.67, 7.23, 2.4], [8.27, 9.09, 2.49], [11.24, 0.9, 3.79], [9.88, 6.58, 3.71], [7.24, 4.59, 3.76], [5.78, 10.23, 3.94], [4.31, 0.69, 3.89], [0.28, 4.32, 3.74], [2.88, 6.34, 4.01], [-1.08, 9.95, 3.71], [7.14, 1.46, 5.44], [9.72, 3.45, 5.35], [5.78, 7.06, 5.44], [8.36, 9.11, 5.39], [4.4, 3.76, 5.42], [1.79, 1.72, 5.35], [2.98, 9.4, 5.36], [0.37, 7.36, 5.35], [11.2, 0.86, 6.86], [4.27, 0.62, 6.92], [9.78, 6.51, 6.83], [7.23, 4.49, 6.86], [0.33, 4.25, 6.8], [2.92, 6.27, 6.98], [5.81, 10.12, 6.91], [-1.06, 9.88, 6.85], [7.05, 1.37, 8.48], [9.75, 3.33, 8.32], [5.83, 7.0, 8.5], [8.34, 9.08, 8.34], [4.45, 3.77, 8.61], [1.78, 1.68, 8.29], [2.95, 9.35, 8.45], [0.35, 7.24, 8.43], [11.27, 0.73, 9.93], [4.2, 0.68, 9.97], [9.71, 6.38, 9.89], [7.37, 4.36, 9.87], [0.28, 4.17, 9.84], [2.89, 6.28, 9.97], [5.79, 10.13, 9.86], [-1.08, 9.69, 9.95], [6.98, 1.55, 11.56], [9.73, 3.18, 11.3], [5.31, 5.73, 11.36], [8.13, 8.74, 11.3], [3.45, 3.5, 12.19], [1.76, 1.62, 11.26], [3.06, 9.19, 11.58], [0.59, 7.14, 11.64], [3.77, 1.99, 5.38], [-0.04, 1.1, 5.35], [0.9, 6.0, 6.89], [9.23, 4.73, 6.81], [-1.46, 6.74, 5.3], [3.95, 9.56, 6.92], [7.76, 3.2, 5.35], [6.09, 1.21, 6.93], [1.54, 2.88, 6.83], [3.16, 5.12, 5.45], [-2.05, 9.72, 5.3], [9.98, 2.21, 6.81], [7.02, 5.71, 5.34], [-0.69, 4.06, 5.28], [5.38, 3.92, 6.98], [1.74, 10.75, 5.4], [2.35, 7.64, 5.41], [4.79, 6.86, 6.96], [8.34, 0.07, 5.46], [0.12, 8.48, 6.9], [2.3, 0.36, 6.9], [6.35, 8.85, 5.38], [8.58, 7.9, 6.84], [7.84, 10.4, 6.88], [3.15, 5.07, 8.47], [5.42, 4.0, 3.89], [-2.06, 9.63, 8.39], [8.61, 7.9, 3.86], [3.76, 1.98, 8.47], [7.75, 3.08, 8.32], [2.35, 7.58, 8.42], [4.73, 6.95, 3.93], [3.96, 9.65, 3.84], [6.12, 1.32, 3.93], [1.73, 10.73, 8.48], [8.3, 0.03, 8.42], [10.03, 2.28, 3.83], [0.03, 8.51, 3.79], [7.82, 10.45, 3.87], [1.53, 2.98, 3.85], [6.33, 8.81, 8.4], [-1.49, 6.63, 8.39], [0.87, 6.07, 3.84], [-0.67, 3.95, 8.31], [-0.01, 0.98, 8.38], [2.28, 0.41, 3.9], [7.1, 5.68, 8.38], [9.25, 4.84, 3.74], [0.89, 5.89, 9.92], [6.02, 1.2, 10.01], [7.84, 3.24, 2.38], [1.43, 2.75, 9.81], [3.78, 2.13, 2.38], [7.81, 10.35, 9.86], [-1.51, 6.82, 2.06], [10.1, 2.09, 9.82], [-2.24, 9.81, 2.2], [3.94, 9.59, 9.98], [6.34, 8.95, 2.37], [3.17, 5.15, 2.51], [4.79, 6.87, 9.99], [5.53, 4.11, 10.07], [6.92, 5.91, 2.28], [-0.72, 4.14, 2.17], [8.52, 7.8, 9.76], [0.01, 1.2, 2.32], [1.79, 10.96, 2.36], [2.27, 0.17, 9.97], [-0.06, 8.22, 10.02], [9.33, 4.56, 9.75], [2.43, 7.73, 2.5], [8.36, 0.21, 2.51], [7.24, 5.7, 11.39], [10.34, 7.28, 23.84], [3.22, 3.4, 21.86], [0.5, 8.78, 0.97], [1.54, 8.43, 23.44], [8.69, 8.94, 20.24], [1.13, 6.1, 0.9], [-0.06, 8.48, 12.71], [1.22, 3.11, 0.12], [3.6, 1.86, 11.41], [3.01, 5.53, 14.81], [8.76, 5.14, 0.35], [4.0, 9.62, 0.81], [1.55, 10.77, 24.48], [0.06, 0.81, 11.59], [9.53, 3.85, 22.95], [5.25, 4.18, 0.79], [-0.71, 11.05, 12.87], [8.13, 7.76, 12.83], [3.49, 5.04, 11.34], [4.6, 3.75, 13.73], [6.12, 5.59, 18.17], [3.7, 8.63, 18.79], [1.29, 7.48, 15.6], [7.78, 10.88, 14.66], [4.55, 5.39, 14.32], [5.31, 7.42, 24.22], [11.11, 4.21, 22.74], [10.11, 8.21, 20.24], [4.65, 2.0, 16.98], [9.29, 2.65, 19.22], [1.23, 9.1, 15.86], [10.53, 2.56, 14.3], [-2.26, 10.76, 12.49], [3.8, 8.65, 17.17], [9.02, 3.75, 24.45], [10.58, 5.25, 19.85], [1.11, 5.46, 18.65], [7.02, 1.59, 24.43], [5.76, 0.39, 21.85], [2.35, 1.38, 18.47], [5.74, 2.54, 14.2], [6.54, 1.73, 19.18], [6.63, 5.89, 16.66], [2.36, 8.21, 19.61], [8.42, 6.23, 12.47], [8.3, 4.27, 14.99], [2.33, 6.32, 16.07], [2.87, 8.59, 22.54], [3.44, 2.01, 22.77], [10.2, 0.84, 21.2], [5.56, 10.17, 12.57], [0.53, 9.92, 12.98], [0.76, 2.11, 23.84], [7.84, 9.96, 19.36], [0.3, 4.11, 12.77], [6.72, 8.95, 16.79], [-1.88, 8.72, 23.17], [7.81, 9.11, 24.57], [11.75, 1.19, 18.92], [3.01, 3.74, 20.3], [-0.04, 9.66, 18.57], [5.29, 4.33, 18.74], [0.71, 9.43, 24.46], [5.53, 5.44, 15.58], [6.24, 8.8, 24.29], [7.94, 5.01, 16.37], [3.59, 7.1, 16.74], [9.85, 6.16, 11.69], [11.69, 1.15, 20.55], [9.94, 2.74, 0.44], [3.13, 1.47, 17.06], [6.93, 10.83, 20.37], [6.55, 1.23, 22.97], [6.11, 3.24, 19.61], [7.04, 7.42, 16.43], [3.12, 2.32, 19.52], [8.0, 1.98, 18.53], [6.31, 9.16, 11.5], [0.6, 5.66, 12.76], [0.82, 1.86, 18.3], [5.09, 1.81, 15.45], [10.1, 0.58, 22.74], [2.38, 7.54, 11.32], [4.24, 0.93, 21.83], [7.87, 3.08, 11.22], [6.94, 9.12, 18.36], [8.34, 0.67, 24.78], [7.67, 9.93, 15.94], [-1.2, 8.65, 19.02], [4.12, 4.79, 19.73], [7.09, 3.28, 14.58], [-0.64, 3.81, 11.42], [8.83, 9.31, 23.37], [4.1, 7.74, 23.23], [4.72, 3.56, 17.42], [9.83, 6.64, 20.1], [7.62, 10.51, 0.52], [6.12, 1.36, 0.83], [6.38, 6.26, 24.05], [1.63, 4.43, 19.79], [5.91, 1.55, 12.99], [9.03, 10.43, 13.7], [1.03, 9.97, 14.52], [10.8, 1.12, 15.02], [-0.38, 3.46, 14.08], [6.46, 0.72, 20.42], [3.24, 10.11, 22.17], [-0.84, 9.71, 23.92], [-0.99, 4.84, 21.28], [5.6, 1.17, 17.99], [9.6, 3.4, 15.31], [4.07, 2.2, 24.2], [8.51, 5.29, 13.77], [-1.44, 8.6, 21.64], [9.9, 9.57, 11.39], [7.5, 3.16, 24.4], [-0.83, 5.02, 24.11], [8.4, 8.08, 0.78], [-0.15, 0.89, 24.51], [-0.26, 2.86, 22.84], [5.09, 6.25, 13.12], [10.55, 2.1, 18.38], [9.82, 2.31, 12.9], [1.91, 1.45, 22.96], [9.42, 4.25, 19.32], [2.67, 7.84, 21.13], [1.31, 9.42, 19.43], [1.61, 10.35, 11.82], [4.16, 9.55, 12.97], [-0.5, 5.37, 18.74], [1.64, 5.26, 17.11], [9.3, 2.11, 20.75], [1.64, 3.14, 12.54], [0.11, 9.46, 16.97], [2.64, 9.55, 16.51], [6.43, 10.65, 13.81], [5.16, 9.24, 16.56], [2.22, 0.67, 1.03], [8.15, 0.12, 11.48], [-0.46, 11.16, 18.97], [4.6, 7.04, 0.79], [1.61, 6.94, 18.97], [8.81, 10.93, 18.47]]}, "run_times": ["r²SCAN relaxation (280 atoms): 73 s on 16 vCPUs (AMD EPYC).", "r²SCAN single point with a search for lower states in the DFT code (280 atoms): 136 s on 16 vCPUs (AMD EPYC).", "HSE06 relaxation (280 atoms): 521 s on 16 vCPUs (AMD EPYC).", "HSE06 single point with a search for lower states in the DFT code (280 atoms): 974 s on 32 vCPUs (Intel Xeon).", "HISS single point with a search for lower states in the DFT code (280 atoms): 731 s on 32 vCPUs (AMD EPYC).", "TASK single point with a search for lower states in the DFT code (280 atoms): 152 s on 16 vCPUs (AMD EPYC)."]}